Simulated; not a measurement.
{"material": "amorphous La₂Si₂O₇", "defect": "Al in place of La", "method": "These results are calculated by density functional theory, in the hybrid HSE06 unless a key names another functional. The film is modelled by 6 periodic cells, with no surface, which were chosen from 8 for a low energy, a wide gap and few dangling bonds. First the learned potential PET-MAD-S 1.6 quenched them from the melt at about 70 K/ps, with springs to keep hot anions from pairing. r²SCAN then aged each by keeping whichever of over 100 local disturbances lowered it, and r²SCAN+rVV10 relaxed it to zero stress. Plain r²SCAN then relaxed its atoms once more. Each site is a random La atom of a cell. The film only relaxes about the defect, and isn't melted or annealed with it, so an impurity that was there during growth may be bonded otherwise. Our plane-wave PAW DFT code relaxed each charge at fixed volume and spin, first in r²SCAN (500 eV) from distorted starts and from the neighbouring charges' structures, and then in HSE06 (450 eV) from the best of those, at Γ. Spin–orbit coupling and zero-point motion are left out. Charged cells have Kumagai and Oba's correction, and vertical levels that of Gake et al., both in our own code, with the film's dielectric constants from perturbation theory in r²SCAN, at Γ in one to three of its cells.", "known_error": "In our tests, mostly on vacancies, H and main-group guests in oxides and nitrides, a site's thermodynamic level in HSE06 moved by 0.05 eV in VASP at the same structures (root mean square), by 0.2 in a cell four times as large, and by 0.2 with 60% more starts, which moved a mean of six sites by 0.1. Most hardly moved, and a few by 1 eV or more. Those starts moved HSE06's vertical levels by 0.4 eV, and formation energies in both HSE06 and r²SCAN by 0.2, apart from two sites in Si₃N₄. Where we compared them, HSE06's gaps of such cells lay from about 1.5 eV under measured ones (SiO₂ and AlN) to about 1 over (Nb₂O₅), so whether a level near an edge is in a real film's gap isn't settled.", "check_against_measurements": "In HSE06, eleven vertical levels in amorphous oxides were 0.9 eV from measured absorption, photoemission and detrapping energies (root mean square), which misses our bar of 0.6, though an absorption also has the attraction that these leave out. The error in a change was 1.2 eV, against 2.1 for predicting none. HSE06's thermodynamic levels in two silicate glasses failed against redox potentials in melts: under 80% of pairs were in order, and changes were worse than predicting none. A melt compensates each charge and these cells don't, and the errors follow the defect's charge, by about 1 eV for each unit.", "definitions": "A level is the Fermi level at which two relaxed charges are equal in energy, whatever barrier lies between them. A vertical level keeps the atoms of its first charge, and has no attraction between electron and hole. Each method's edges are its own highest filled and lowest empty levels of the same cell with nothing added. They can be tail states, and they and the film's own traps can lie on the miscoordinated atoms that a fast quench leaves. U is the level at which a charge gains an electron less that at which it loses one. It is given only at sites where every carrier is on or beside the defect, and the spin on the Al changes in both steps with no bond between anions made or broken, so its mean needn't be the difference of the mean levels. A carrier counts as spread if under about half of it lies in a sphere of 15 atoms' volume. So small a cell can't hold a shallow, hydrogen-like state. A state with no unpaired electron is spin-restricted. Each method has its own state of each charge, which is the lowest that it found, except that one with a spread carrier has to be 0.7 eV lower to count, and one with a carrier trapped elsewhere 0.5 eV. Charges that weren't tried can be lower, as the film itself can trap further carriers. A bond is any contact within 0.45 Å of the covalent radii's sum that no third atom bridges at over 80°. Formation energies have the Fermi level at the method's own valence edge, and exchange atoms with fcc Al and double hcp La. They leave out what the glass itself gained, where undoing the defect shows a gain. If the Al held all the change, its formal valence would be the charge plus 3. An atom's spin or share is that in its Voronoi cell.", "charges_tried": ["+1", "0", "−1"], "site": "5 of 6", "place_angstrom": [0.71, 4.44, 2.29], "bonds_of_the_La_that_was_there_in_r2scan": "O at 2.37, O at 2.38, O at 2.38, O at 2.44, O at 2.67, O at 2.72, O at 2.76, O at 2.90 Å", "the_host_cells_atoms_by_number_of_bonds_in_r2scan": {"La": {"7": 4, "8": 13, "9": 3}, "O": {"2": 2, "3": 37, "4": 31}, "Si": {"4": 20}}, "structure_before_relaxing_made_from_the_r2scan_host": {"lattice_angstrom": [[11.786, 0.058, 0.11], [0.051, 11.281, -0.24], [0.107, -0.241, 11.636]], "positions_angstrom": {"La1": [4.78, 4.21, 3.66], "La2": [4.64, 8.33, 8.77], "La3": [4.33, 10.48, 3.99], "La4": [0.31, 7.92, 4.21], "La5": [5.18, 3.74, 9.41], "La6": [7.48, 11.22, 8.01], "La7": [5.59, -0.11, 11.48], "La8": [8.58, 6.7, 8.09], "La9": [9.68, 0.58, 11.57], "La10": [11.52, 8.8, 8.54], "La11": [2.45, 5.19, 6.98], "La12": [11.77, 4.0, 9.86], "La13": [10.41, 7.96, 0.88], "La14": [6.3, 6.34, 0.72], "La15": [2.99, 0.35, 8.51], "La16": [12.07, 11.17, 2.31], "La17": [8.87, 5.41, 3.88], "La18": [8.49, 3.2, 6.7], "La19": [7.99, 10.57, 2.6], "O20": [4.79, 10.36, 1.65], "O21": [6.49, 4.02, 1.76], "O22": [2.78, 7.4, 10.29], "O23": [6.23, 8.9, 3.96], "O24": [8.56, 5.87, 1.37], "O25": [8.06, 9.65, 6.59], "O26": [0.55, 6.13, 5.84], "O27": [2.44, 9.76, 0.33], "O28": [11.92, 0.78, 7.49], "O29": [6.97, 8.13, 9.32], "O30": [4.5, 5.45, 10.89], "O31": [4.48, 1.74, 5.13], "O32": [2.77, 1.44, 0.52], "O33": [9.53, 3.14, 4.54], "O34": [11.97, 8.89, 2.26], "O35": [10.41, 8.49, 6.34], "O36": [2.8, 3.29, 2.46], "O37": [3.59, 2.59, 7.53], "O38": [2.21, 9.66, 9.34], "O39": [0.2, 4.15, 7.41], "O40": [1.77, 1.69, 9.85], "O41": [11.02, 6.5, 8.27], "O42": [6.56, 6.21, 3.85], "O43": [0.2, 0.73, 0.2], "O44": [4.75, 5.94, 8.18], "O45": [3.5, 8.15, 1.96], "O46": [9.35, 1.18, 7.39], "O47": [9.44, 8.17, 9.94], "O48": [12.16, 8.43, 10.85], "O49": [7.64, 8.42, 0.37], "O50": [4.57, 5.13, 5.78], "O51": [6.71, 3.13, 4.75], "O52": [9.6, 1.11, 2.65], "O53": [2.24, 4.91, 9.64], "O54": [4.41, 5.82, 2.05], "O55": [9.76, 5.34, 6.28], "O56": [11.77, 2.39, 3.24], "O57": [9.77, 10.25, 0.97], "O58": [2.67, 7.62, 7.2], "O59": [8.24, 7.52, 5.2], "O60": [10.84, 5.45, 0.23], "O61": [4.05, 9.81, 6.74], "O62": [7.81, 10.37, 10.43], "O63": [10.66, 1.94, 9.59], "O64": [0.79, 3.28, 0.23], "O65": [5.9, 7.36, 6.23], "O66": [2.18, 6.11, 0.66], "O67": [10.77, 6.39, 3.15], "O68": [6.58, 1.52, 6.77], "O69": [6.47, 0.42, 4.32], "O70": [4.89, 1.89, 2.09], "O71": [7.13, 4.95, 10.31], "O72": [6.96, 5.07, 7.14], "O73": [2.68, 8.84, 4.7], "O74": [7.47, 2.58, 9.24], "O75": [2.68, 0.6, 3.01], "O76": [1.42, 9.88, 6.72], "O77": [2.5, 3.5, 5.28], "O78": [9.9, 3.74, 2.1], "O79": [10.26, 10.76, 8.91], "O80": [7.21, 1.38, 1.05], "O81": [5.1, -0.34, 9.29], "O82": [2.03, 6.26, 3.23], "O83": [5.51, 2.39, 11.3], "O84": [0.24, 10.82, 4.57], "O85": [9.04, 3.42, 11.34], "O86": [2.29, 0.83, 6.03], "O87": [9.29, 4.47, 8.9], "O88": [9.38, 9.58, 4.1], "O89": [4.91, 8.66, 11.22], "Si90": [6.12, 2.6, 1.15], "Si91": [6.63, 7.56, 4.73], "Si92": [2.94, 5.83, 10.77], "Si93": [0.93, 11.26, 5.9], "Si94": [3.02, 6.6, 2.03], "Si95": [10.56, 0.88, 8.4], "Si96": [10.17, 2.49, 3.23], "Si97": [5.58, 5.83, 6.78], "Si98": [6.15, 1.7, 5.23], "Si99": [3.16, 2.26, 5.98], "Si100": [2.76, 8.93, 6.3], "Si101": [3.22, 1.8, 2.07], "Si102": [3.91, 9.25, 0.87], "Si103": [1.92, 8.78, 10.65], "Si104": [1.44, 1.59, 11.42], "Si105": [9.08, 8.95, 5.56], "Si106": [8.24, 3.81, 9.94], "Si107": [8.0, 8.72, 10.49], "Si108": [11.24, 5.53, 6.93], "Si109": [9.53, 4.71, 0.82], "Al110": [0.71, 4.44, 2.29]}}, "gap_in_hse06_ev": 5.53, "gap_in_r2scan_ev": 4.51, "levels": [{"charges": "+1/0", "above_valence_edge_in_hse06_ev": 0.76, "below_conduction_edge_in_hse06_ev": 4.77, "above_valence_edge_in_r2scan_ev": 0.23, "notes_on_hse06": ["Here a carrier lies mainly on the film's atoms beyond the defect's first neighbours at charge +1, in a trap that the film has anyway or that the defect made."]}, {"charges": "0/−1", "above_valence_edge_in_hse06_ev": 4.77, "below_conduction_edge_in_hse06_ev": 0.76, "above_valence_edge_in_r2scan_ev": 4.03, "notes_on_hse06": ["Here a carrier lies mainly on the film's atoms beyond the defect's first neighbours at charge −1, in a trap that the film has anyway or that the defect made."]}], "states_in_hse06": [{"charge": "+1", "unpaired_electrons": 1, "carriers": "some trapped elsewhere in the film", "lowest_of_the_charges_tried_at_fermi_levels": "below 0.76 eV", "formation_energy_in_r2scan_ev": 0.75, "correction_included_in_hse06_ev": -0.01, "bonds_of_the_added_Al": "O at 1.70, O at 1.75, O at 1.76, O at 1.79 Å", "atoms_with_most_spin": [{"atom": "O34", "spin": 0.56, "from_the_added_atom_angstrom": 5.7, "bonds": "La at 2.32, La at 2.36, La at 2.49 Å"}, {"atom": "O67", "spin": 0.39, "from_the_added_atom_angstrom": 4.3, "bonds": "La at 2.20, La at 2.41, La at 2.42 Å"}], "other_minima": [{"uncorrected_energy_over_this_in_hse06_ev": 0.14, "unpaired_electrons": 1}], "unpaired_electrons_tried_in_either_method": [1], "starts": {"HSE06": 3, "r²SCAN": 13}, "largest_force_ev_per_angstrom": 0.009, "relaxed_positions_of_atoms_that_moved_over_0.15_angstrom": {"La1": [5.36, 4.08, 3.57], "La2": [4.6, 8.33, 9.22], "La3": [4.41, 10.2, 4.37], "La4": [0.78, 7.95, 4.09], "La5": [5.27, 3.92, 9.01], "La6": [7.27, 11.6, 8.78], "La7": [6.25, -0.9, 12.52], "La8": [8.47, 6.84, 8.03], "La9": [9.41, 0.87, 12.01], "La10": [11.13, 9.21, 8.45], "La11": [2.49, 5.42, 7.05], "La12": [11.85, 3.79, 9.68], "La13": [10.41, 7.7, 0.55], "La15": [3.48, 0.53, 9.12], "La16": [12.45, 11.13, 2.28], "La17": [9.33, 5.72, 3.76], "La18": [8.77, 3.41, 6.81], "La19": [8.34, 12.02, 3.98], "O20": [4.35, 9.99, 2.09], "O21": [6.0, 3.71, 1.2], "O22": [2.62, 7.36, 10.52], "O23": [6.11, 8.69, 3.83], "O24": [8.67, 5.82, 1.25], "O25": [8.91, 9.09, 7.18], "O26": [0.67, 6.25, 5.65], "O27": [2.24, 9.57, 0.55], "O28": [11.21, 0.11, 7.0], "O30": [4.54, 5.6, 10.66], "O31": [4.21, 1.82, 5.41], "O32": [1.89, 1.58, 0.91], "O34": [11.52, 9.01, 2.17], "O35": [10.92, 8.52, 5.72], "O36": [3.15, 3.18, 2.68], "O37": [3.25, 2.99, 7.62], "O38": [2.53, 9.79, 9.65], "O39": [0.29, 4.65, 7.48], "O40": [1.47, 1.45, 9.95], "O41": [10.88, 6.99, 7.96], "O42": [6.95, 6.06, 3.81], "O43": [-0.13, 0.13, 0.15], "O44": [4.78, 6.08, 7.93], "O45": [2.86, 7.77, 2.18], "O46": [8.73, 1.04, 7.01], "O48": [12.06, 8.57, 10.65], "O50": [4.68, 5.13, 5.54], "O51": [6.72, 2.67, 5.3], "O52": [10.4, 1.28, 2.7], "O54": [4.51, 5.79, 2.22], "O55": [9.88, 5.48, 6.13], "O56": [12.1, 3.19, 3.42], "O57": [7.89, 11.58, 1.8], "O58": [2.62, 7.69, 7.71], "O59": [8.46, 7.75, 4.93], "O60": [10.86, 5.43, -0.06], "O61": [4.04, 9.9, 7.18], "O62": [8.14, 10.25, 10.65], "O63": [10.6, 2.44, 8.11], "O64": [-0.47, 2.6, -0.11], "O65": [6.22, 7.3, 6.09], "O66": [2.32, 5.67, 0.63], "O67": [10.82, 7.04, 2.83], "O68": [5.63, 1.54, 7.63], "O69": [6.18, 0.16, 5.37], "O70": [4.61, 1.47, 1.33], "O73": [2.89, 8.6, 5.2], "O74": [7.59, 2.79, 9.08], "O76": [1.42, 9.89, 6.97], "O77": [2.21, 3.51, 5.3], "O79": [9.87, 11.4, 9.0], "O80": [6.8, 1.51, -0.17], "O81": [5.28, -0.68, 9.97], "O82": [2.02, 5.58, 3.26], "O83": [4.72, 2.4, 10.62], "O84": [0.86, 10.57, 4.46], "O86": [1.91, 1.04, 6.43], "O87": [9.37, 4.72, 8.95], "O88": [9.23, 10.21, 4.64], "O89": [4.83, 8.16, 11.82], "Si90": [5.55, 2.45, 0.3], "Si91": [6.85, 7.52, 4.57], "Si93": [0.91, 11.09, 5.96], "Si94": [2.96, 6.12, 2.06], "Si95": [10.11, 0.95, 7.88], "Si96": [10.58, 2.81, 3.19], "Si97": [5.65, 5.85, 6.59], "Si98": [5.74, 1.57, 6.02], "Si99": [2.86, 2.35, 6.19], "Si100": [2.78, 8.97, 6.77], "Si101": [3.11, 1.69, 2.01], "Si102": [3.59, 8.89, 1.22], "Si104": [0.79, 1.24, 11.38], "Si105": [9.4, 8.99, 5.63], "Si106": [8.29, 3.99, 9.9], "Si108": [11.3, 5.9, 6.83], "Si109": [9.67, 4.67, 0.69], "Al110": [1.81, 3.87, 3.64]}}, {"charge": "0", "unpaired_electrons": 0, "lowest_of_the_charges_tried_at_fermi_levels": "above 0.76 eV and below 4.77 eV", "formation_energy_in_r2scan_ev": 0.98, "bonds_of_the_added_Al": "O at 1.71, O at 1.75, O at 1.75, O at 1.79 Å", "unpaired_electrons_tried_in_either_method": [0], "starts": {"HSE06": 1, "r²SCAN": 11}, "largest_force_ev_per_angstrom": 0.014, "relaxed_positions_of_atoms_that_moved_over_0.15_angstrom": {"La1": [5.35, 4.1, 3.55], "La2": [4.61, 8.34, 9.18], "La3": [4.36, 10.24, 4.35], "La4": [0.64, 7.94, 3.97], "La5": [5.27, 3.91, 9.01], "La6": [7.27, 11.59, 8.79], "La7": [6.28, -0.92, 12.55], "La8": [8.49, 6.83, 8.09], "La9": [9.44, 0.88, 12.01], "La10": [11.12, 9.21, 8.52], "La11": [2.48, 5.42, 7.03], "La12": [11.82, 3.86, 9.72], "La13": [10.48, 7.76, 0.78], "La15": [3.46, 0.53, 9.07], "La16": [12.44, 11.16, 2.27], "La17": [9.26, 5.64, 3.81], "La18": [8.77, 3.42, 6.83], "La19": [8.34, 12.03, 3.99], "O20": [4.37, 9.97, 2.08], "O21": [6.01, 3.7, 1.19], "O22": [2.65, 7.36, 10.5], "O23": [6.09, 8.73, 3.86], "O25": [8.89, 9.08, 7.23], "O26": [0.67, 6.27, 5.67], "O27": [2.3, 9.6, 0.5], "O28": [11.21, 0.12, 7.07], "O29": [6.98, 8.07, 9.55], "O30": [4.53, 5.56, 10.67], "O31": [4.2, 1.83, 5.41], "O32": [1.94, 1.57, 0.88], "O34": [11.64, 9.13, 2.13], "O35": [10.87, 8.49, 5.7], "O36": [3.16, 3.17, 2.67], "O37": [3.25, 2.99, 7.61], "O38": [2.52, 9.78, 9.6], "O39": [0.29, 4.67, 7.5], "O40": [1.49, 1.46, 9.93], "O41": [10.89, 7.0, 7.98], "O42": [6.85, 6.09, 3.82], "O43": [-0.13, 0.16, 0.1], "O44": [4.78, 6.06, 7.95], "O45": [2.85, 7.76, 2.14], "O46": [8.74, 1.05, 7.04], "O47": [9.51, 8.03, 10.03], "O48": [12.09, 8.56, 10.67], "O50": [4.66, 5.1, 5.56], "O51": [6.72, 2.68, 5.29], "O52": [10.37, 1.28, 2.69], "O54": [4.5, 5.79, 2.18], "O55": [9.87, 5.48, 6.18], "O56": [12.1, 3.16, 3.37], "O57": [7.9, 11.58, 1.81], "O58": [2.66, 7.68, 7.66], "O59": [8.4, 7.74, 4.98], "O60": [10.83, 5.47, -0.02], "O61": [4.01, 9.91, 7.11], "O62": [8.15, 10.24, 10.66], "O63": [10.6, 2.46, 8.14], "O64": [-0.42, 2.63, -0.1], "O65": [6.15, 7.32, 6.1], "O66": [2.3, 5.67, 0.61], "O67": [10.81, 6.71, 2.88], "O68": [5.64, 1.56, 7.62], "O69": [6.17, 0.17, 5.35], "O70": [4.63, 1.46, 1.33], "O73": [2.83, 8.62, 5.14], "O74": [7.59, 2.79, 9.09], "O75": [2.79, 0.61, 3.13], "O76": [1.39, 9.87, 6.97], "O77": [2.18, 3.49, 5.28], "O79": [9.86, 11.43, 9.05], "O80": [6.81, 1.49, -0.18], "O81": [5.28, -0.69, 9.9], "O82": [2.04, 5.56, 3.25], "O83": [4.73, 2.38, 10.62], "O84": [0.8, 10.62, 4.48], "O86": [1.92, 1.02, 6.46], "O87": [9.37, 4.72, 8.97], "O88": [9.16, 10.2, 4.69], "O89": [4.85, 8.15, 11.8], "Si90": [5.57, 2.43, 0.29], "Si91": [6.8, 7.54, 4.59], "Si93": [0.89, 11.08, 5.98], "Si94": [2.94, 6.12, 2.04], "Si95": [10.11, 0.96, 7.92], "Si96": [10.57, 2.8, 3.18], "Si97": [5.64, 5.85, 6.6], "Si98": [5.74, 1.58, 6.01], "Si99": [2.85, 2.35, 6.19], "Si100": [2.76, 8.96, 6.72], "Si101": [3.14, 1.68, 2.0], "Si102": [3.6, 8.88, 1.2], "Si104": [0.82, 1.26, 11.37], "Si105": [9.35, 8.97, 5.67], "Si106": [8.29, 3.99, 9.91], "Si107": [8.11, 8.62, 10.58], "Si108": [11.3, 5.93, 6.84], "Al110": [1.8, 3.86, 3.61]}}, {"charge": "−1", "unpaired_electrons": 1, "carriers": "some trapped elsewhere in the film", "lowest_of_the_charges_tried_at_fermi_levels": "above 4.77 eV", "formation_energy_in_r2scan_ev": 5.01, "correction_included_in_hse06_ev": 0.23, "bonds_of_the_added_Al": "O at 1.70, O at 1.75, O at 1.75, O at 1.78 Å", "atoms_with_most_spin": [{"atom": "La19", "spin": 0.23, "from_the_added_atom_angstrom": 6.2, "bonds": "O at 2.14, O at 2.31, O at 2.59, O at 2.63, O at 2.74, O at 2.77, O at 3.03 Å"}, {"atom": "La7", "spin": 0.12, "from_the_added_atom_angstrom": 6.9, "bonds": "O at 2.24, O at 2.43, O at 2.44, O at 2.52, O at 2.67, O at 2.73, O at 2.81, O at 3.12 Å"}, {"atom": "O70", "spin": 0.1, "from_the_added_atom_angstrom": 4.3, "bonds": "Si at 1.63, Si at 1.69, La at 2.73 Å"}, {"atom": "La3", "spin": 0.1, "from_the_added_atom_angstrom": 5.5, "bonds": "O at 2.29, O at 2.37, O at 2.41, O at 2.43, O at 2.70, O at 2.77, O at 2.79 Å"}], "other_minima": [{"uncorrected_energy_over_this_in_hse06_ev": 0.91, "unpaired_electrons": 1}], "unpaired_electrons_tried_in_either_method": [1], "starts": {"HSE06": 2, "r²SCAN": 17}, "largest_force_ev_per_angstrom": 0.029, "relaxed_positions_of_atoms_that_moved_over_0.15_angstrom": {"La1": [5.35, 4.0, 3.57], "La2": [4.58, 8.29, 9.17], "La3": [4.47, 10.37, 4.35], "La4": [0.61, 8.0, 4.0], "La5": [5.36, 3.85, 9.03], "La6": [7.31, 11.06, 8.33], "La7": [6.33, -0.9, 12.68], "La8": [8.53, 6.83, 8.05], "La9": [9.38, 0.84, 11.85], "La10": [11.19, 9.23, 8.55], "La11": [2.52, 5.37, 7.05], "La15": [3.53, 0.53, 9.09], "La16": [12.36, 11.22, 2.28], "La17": [9.22, 5.67, 3.85], "La18": [8.79, 3.4, 6.85], "La19": [8.27, 12.0, 3.85], "O20": [4.33, 9.95, 2.1], "O21": [5.91, 3.75, 1.21], "O22": [2.62, 7.34, 10.5], "O23": [6.15, 8.79, 3.84], "O25": [8.77, 9.22, 7.22], "O26": [0.71, 6.31, 5.7], "O27": [2.3, 9.62, 0.49], "O28": [11.28, 0.13, 7.18], "O30": [4.53, 5.55, 10.68], "O31": [4.27, 1.73, 5.49], "O32": [1.84, 1.61, 0.94], "O34": [11.66, 9.15, 2.13], "O35": [10.8, 8.53, 5.78], "O36": [3.13, 3.18, 2.7], "O37": [3.27, 2.94, 7.63], "O38": [2.48, 9.73, 9.56], "O39": [0.31, 4.66, 7.49], "O40": [1.54, 1.45, 9.95], "O41": [10.93, 7.02, 8.0], "O42": [6.84, 6.11, 3.83], "O43": [-0.14, 0.16, 0.06], "O44": [4.81, 5.99, 7.97], "O45": [2.8, 7.74, 2.11], "O46": [8.82, 1.04, 7.04], "O48": [12.07, 8.54, 10.69], "O50": [4.69, 5.03, 5.59], "O51": [6.75, 2.65, 5.42], "O52": [10.33, 1.36, 2.65], "O54": [4.46, 5.77, 2.26], "O55": [9.91, 5.49, 6.2], "O56": [12.07, 3.17, 3.5], "O57": [8.26, 11.22, 1.67], "O58": [2.77, 7.67, 7.54], "O59": [8.35, 7.74, 5.08], "O60": [10.8, 5.57, 0.01], "O61": [4.03, 9.95, 7.05], "O62": [8.02, 10.25, 10.54], "O63": [10.61, 2.46, 8.24], "O64": [-0.44, 2.65, -0.16], "O65": [6.03, 7.33, 6.07], "O66": [2.31, 5.62, 0.63], "O67": [10.73, 6.82, 2.94], "O68": [5.67, 1.57, 7.76], "O69": [6.32, 0.08, 5.73], "O70": [4.51, 1.45, 1.29], "O71": [7.15, 5.12, 10.25], "O73": [2.86, 8.72, 5.03], "O74": [7.65, 2.85, 9.09], "O75": [2.72, 0.63, 3.16], "O76": [1.41, 9.81, 6.91], "O77": [2.26, 3.46, 5.3], "O78": [9.97, 3.92, 2.09], "O79": [9.85, 11.37, 9.05], "O80": [6.81, 1.5, 0.09], "O81": [5.28, -0.77, 9.75], "O82": [1.97, 5.56, 3.26], "O83": [4.76, 2.37, 10.64], "O84": [0.68, 10.64, 4.48], "O86": [1.94, 0.99, 6.43], "O87": [9.41, 4.78, 9.0], "O88": [9.11, 10.21, 4.64], "O89": [4.83, 8.13, 11.82], "Si90": [5.53, 2.43, 0.36], "Si91": [6.76, 7.56, 4.6], "Si93": [0.89, 11.07, 5.98], "Si94": [2.91, 6.11, 2.07], "Si95": [10.15, 0.97, 7.98], "Si96": [10.55, 2.85, 3.2], "Si97": [5.65, 5.83, 6.59], "Si98": [5.81, 1.55, 6.15], "Si99": [2.9, 2.3, 6.21], "Si100": [2.81, 8.97, 6.62], "Si101": [3.07, 1.68, 2.03], "Si102": [3.58, 8.88, 1.21], "Si104": [0.8, 1.27, 11.35], "Si105": [9.29, 9.03, 5.67], "Si106": [8.31, 4.05, 9.93], "Si108": [11.34, 5.94, 6.85], "Al110": [1.79, 3.86, 3.66]}}]}